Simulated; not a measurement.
{"film": "amorphous TeO₂", "guest": "Sc", "method": "Plane-wave PAW DFT in our DFT code, at Γ, in fixed periodic cells with one added atom of the guest. Many starts were proposed by a learned potential, and r²SCAN found every structure here, with a cutoff of 330 eV, coarse grids and a held total spin. Energies are single points at those structures, with a free spin and the program's search for lower electronic states, in r²SCAN, r²SCAN+rVV10 and PBEsol at 570 eV, and in HSE06 and DD-PBE0 at 510 eV. (The cutoffs are smooth, and the program's warnings quote their upper ends, 10% higher.) Another method may prefer another site, spin or path than r²SCAN's. DD-PBE0 is PBE0 with 1/ε∞ of exact exchange, here 0.22. A full shell with a wide gap was tested for a magnetic state only in r²SCAN. There is no spin–orbit coupling, and no thermal or zero-point term. A cell's highest filled and lowest empty Kohn–Sham levels are given where they lie at the guest, shifted for its images, which can put them outside the gap.", "cells": "The film is modelled by 6 periodic cells, with no surface, which were chosen from 8 for a low energy and a wide gap. First the learned potential PET-MAD-S 1.6 quenched them from the melt at a median rate of about 50 K/ps, with springs to keep hot anions from pairing. r²SCAN, in an earlier build of our DFT code, then aged each by keeping whichever of over 100 local disturbances lowered it, and r²SCAN+rVV10 relaxed it to zero stress. This record uses 2 of them.", "check_against_measurements": "We found no measured energy of solution or charge level to check these against. Ten ions' bonds in silica, two silicate glasses and As₂Se₃ were a mean of 3.7% from those in X-ray absorption, and mostly too long, which missed our mark of 3%. The measured ions have compensating charges nearby, which these lack, and six are in a glass of another composition.", "known_errors": "Cells scatter by a median 0.14 eV, and in 10 trials another seed's first search moved the stablest energy by a mean of 0.15 eV (each about 6% of a typical one), and at worst by 0.65 eV. In cells four times as large, 9 energies at charge +1 moved by a mean of 0.02 eV (about 1%), 16 at +2 by 0.10 eV (2%), and 10 at higher charges by 0.25 eV (5%), and at worst by 0.53 eV. About a tenth of charged sites have a potential that is centred away from the guest, and can be further off. VASP's r²SCAN, at the same structures, differed from 21 energies of solution by a mean of 0.04 eV (1.5%). A search twice as hard found a site over 0.1 eV lower for 16 of 81 charges, and ended that much higher for 3. Real films have rarer and deeper sites, and other defects, than a few small cells do, and their density may differ.", "film_alone": {"atoms_in_a_cell": {"O": 68, "Te": 34}, "density_g_per_cm3": 5.61, "r²SCAN_permittivity_at_Γ_as_a_median_of_three_cells": {"static": 24.56, "optical": 4.49}, "gap_at_Γ_eV": {"r²SCAN": 3.12, "r²SCAN+rVV10": 3.09, "PBEsol": 2.74, "HSE06": 3.91, "DD-PBE0": 4.42}}, "definitions": "An energy of solution is that of moving one atom from its own crystal (hcp Sc, relaxed in each semilocal method on a dense mesh), or from the vacuum, to the lowest site found in a cell. Any electrons go to or from the middle of that method's gap. A real contact sets another Fermi level, and each eV higher adds the charge × 1 eV, so a negative energy needn't mean that the metal dissolves. A charge is the whole cell's, and needn't be the guest's oxidation state. Its images are corrected by Kumagai and Oba's scheme. Charges from 0 to +3 were tried. A learned potential relaxed over 100 starts in a cell, in its voids and its bonds, and at each charge r²SCAN relaxed the lowest few and some others. In cell 1 r²SCAN also started from low sites found there for Ru, Al and Au. In cell 2 r²SCAN also started from low sites found there for Au, In and La. The guest replaces no atom, so a slow reaction with the film could end lower. A charge has values only if r²SCAN leaves no loose electron, hole or spin in the film in at least half of the cells, though the film's own bonds may take up or give a pair of electrons. A level under 0 or over the gap lies in a band. Two of the film's atoms count as bonded up to 0.33 Å over their covalent radii's sum, unless both are Si, Ge, B or P and they share two or more N, O or C neighbours. A bond is listed as broken or made only if their distance also changes by over 0.5 Å, and a metal's contacts with metals, Si or Ge aren't listed.", "stablest_charge_at_mid-gap": {"r²SCAN": "+3", "r²SCAN+rVV10": "+3", "PBEsol": "+3", "HSE06": "+3", "DD-PBE0": "+3"}, "its_mean_energy_of_solution_eV": {"from_its_crystal": {"r²SCAN": -6.91, "r²SCAN+rVV10": -7.11, "PBEsol": -6.56}, "from_the_free_atom": {"r²SCAN": -10.92, "r²SCAN+rVV10": -11.31, "PBEsol": -11.09, "HSE06": -10.72, "DD-PBE0": -10.7}}, "references'_moments_μB": {"the_free_atom": 1.0, "an_atom_of_its_crystal": {"r²SCAN": 0.7, "r²SCAN+rVV10": 0.7, "PBEsol": 0.0}}, "mean_charge_levels_over_the_valence_edge_eV": {"r²SCAN": {"+3/+1": 1.87}, "r²SCAN+rVV10": {"+3/+1": 1.86}, "PBEsol": {"+3/+1": 1.7}, "HSE06": {"+3/+1": 2.42}, "DD-PBE0": {"+3/+1": 2.66}}, "methods_agree_on": {"the_stablest_charge": true, "the_sign_from_its_crystal": true, "the_sign_from_the_free_atom": true}, "by_charge": {"+1": {"mean_from_its_crystal_eV": {"r²SCAN": -6.3, "r²SCAN+rVV10": -6.49, "PBEsol": -5.89}, "mean_from_the_free_atom_eV": {"r²SCAN": -10.31, "r²SCAN+rVV10": -10.69, "PBEsol": -10.42, "HSE06": -9.78, "DD-PBE0": -9.8}, "r²SCAN_lowest_sites": {"cell 1": {"from_its_crystal_eV": -6.24, "charge_correction_in_that_eV": 0.07, "film's_bonds_changed": {"broken": {"Te–O": 26}, "made": {"Te–O": 22}}, "neighbours_Å": "O 2.04, O 2.15, O 2.15, O 2.19, O 2.21, O 2.22, O 2.38", "guest's_Bader_charge_e": 2.15, "cell's_moment_μB": 0, "atoms_within_3.6_Å_of_the_guest_xyz": "O 1.09 0.29 1.70; O -0.98 -1.87 -0.38; O 1.47 1.44 -0.63; O -1.57 -0.26 1.50; O 1.63 -1.43 -0.44; O -1.01 1.95 0.30; O -0.89 0.09 -2.21; Te -1.60 -1.68 -2.09; Te -2.34 1.43 1.53; Te 3.20 0.89 -0.25; Te 0.35 -0.03 3.38"}, "cell 2": {"from_its_crystal_eV": -6.35, "charge_correction_in_that_eV": 0.08, "film's_bonds_changed": {"broken": {"Te–O": 8}, "made": {"Te–O": 5}}, "neighbours_Å": "O 2.04, O 2.09, O 2.12, O 2.16, O 2.23, O 2.25", "guest's_Bader_charge_e": 2.17, "cell's_moment_μB": 0, "atoms_within_3.6_Å_of_the_guest_xyz": "O -0.29 1.44 1.42; O 1.66 -0.54 1.15; O -1.62 -1.15 0.73; O 0.20 1.53 -1.52; O -1.90 0.51 -1.07; O 1.30 -1.03 -1.51; O -0.17 -1.20 3.08; Te -1.56 2.34 -1.75; Te -3.28 -0.72 -0.14; O -0.37 -3.37 -0.52; O 2.14 2.76 -0.42; Te 1.70 -1.16 2.89"}}}, "+3": {"mean_from_its_crystal_eV": {"r²SCAN": -6.91, "r²SCAN+rVV10": -7.11, "PBEsol": -6.56}, "mean_from_the_free_atom_eV": {"r²SCAN": -10.92, "r²SCAN+rVV10": -11.31, "PBEsol": -11.09, "HSE06": -10.72, "DD-PBE0": -10.7}, "r²SCAN_lowest_sites": {"cell 1": {"from_its_crystal_eV": -6.91, "charge_correction_in_that_eV": 0.47, "film's_bonds_changed": {"broken": {"Te–O": 28}, "made": {"Te–O": 24}}, "neighbours_Å": "O 2.03, O 2.13, O 2.18, O 2.19, O 2.19, O 2.20, O 2.41", "guest's_Bader_charge_e": 2.16, "cell's_moment_μB": 0, "atoms_within_3.6_Å_of_the_guest_xyz": "O 1.10 0.22 1.69; O 1.45 1.43 -0.62; O 1.48 -1.50 -0.55; O -1.62 -0.32 1.43; O -1.00 -0.10 -1.94; O -1.04 1.90 0.34; O -1.10 -2.14 -0.16; Te -1.76 -1.82 -1.91; Te -2.40 1.38 1.55; Te 3.18 0.92 -0.21; Te 0.40 -0.12 3.39"}, "cell 2": {"from_its_crystal_eV": -6.92, "charge_correction_in_that_eV": 0.56, "film's_bonds_changed": {"broken": {"Te–O": 8}, "made": {"Te–O": 4}}, "neighbours_Å": "O 2.05, O 2.07, O 2.13, O 2.19, O 2.20, O 2.22", "guest's_Bader_charge_e": 2.18, "cell's_moment_μB": 0, "atoms_within_3.6_Å_of_the_guest_xyz": "O -0.26 1.47 1.41; O 1.53 -0.69 1.22; O -1.61 -1.09 0.87; O 0.19 1.56 -1.53; O -1.89 0.47 -1.03; O 1.22 -1.14 -1.46; Te -1.59 2.30 -1.73; Te -3.26 -0.72 -0.03; O -0.42 -3.36 -0.40; O 2.15 2.75 -0.50"}}}}, "charges_with_no_value": {"0": "In r²SCAN much of the spin lies in the film, away from the guest, in most or all of the cells.", "+2": "In r²SCAN much of the spin lies in the film, away from the guest, in most or all of the cells."}, "run_times": ["the guest's starting places, by geometry alone, 2 runs: 5 to 6 s each on 4 vCPUs (AMD EPYC 9755).", "relaxations with a learned potential, and not DFT, 16 runs (103 atoms): 7 to 23 s each on one shared H100.", "relaxations at each charge, in r²SCAN at the searches' cutoff, in our DFT code, 2 runs (103 atoms): 83 to 84 s each on one H100.", "relaxations at each charge, in r²SCAN at the searches' cutoff, in our DFT code, 7 runs (103 atoms): 255 to 1,796 s each on 4 vCPUs (AMD EPYC 9755).", "relaxations of the film with the guest taken out, in r²SCAN at the searches' cutoff, in our DFT code, 4 runs (102 atoms): 435 to 1,583 s each on 4 vCPUs (AMD EPYC 9755).", "single points in r²SCAN, with the search for lower states, in our DFT code, 4 runs (102 atoms): 142 to 233 s each on 8 vCPUs (AMD EPYC 9755).", "single points in r²SCAN, then r²SCAN+rVV10, then PBEsol, with the search for lower states, in our DFT code, 6 runs (102 to 103 atoms): 82 to 319 s each on 8 vCPUs (AMD EPYC, AMD EPYC 9755).", "single points in HSE06, then DD-PBE0, with the search for lower states, in our DFT code, 2 runs (102 atoms): 13 to 18 s each on one H200.", "single points in HSE06, then DD-PBE0, with the search for lower states, in our DFT code, 4 runs (103 atoms): 16 to 36 s each on one H100.", "the free atom in r²SCAN, in our DFT code (1 atoms): 70 s on 8 vCPUs (AMD EPYC).", "the free atom in r²SCAN+rVV10, in our DFT code (1 atoms): 98 s on 8 vCPUs (AMD EPYC).", "the free atom in PBEsol, in our DFT code (1 atoms): 54 s on 8 vCPUs (AMD EPYC).", "the free atom in HSE06, in our DFT code (1 atoms): 101 s on 8 vCPUs (AMD EPYC).", "the free atom in DD-PBE0, in our DFT code (1 atoms): 154 s on 8 vCPUs (AMD EPYC 9755).", "the guest's own crystal, relaxed in r²SCAN, in our DFT code (2 atoms): 36 s on 8 vCPUs (AMD EPYC).", "the guest's own crystal, relaxed in r²SCAN+rVV10, in our DFT code (2 atoms): 35 s on 8 vCPUs (AMD EPYC).", "the guest's own crystal, relaxed in PBEsol, in our DFT code (2 atoms): 18 s on 8 vCPUs (AMD EPYC)."]}